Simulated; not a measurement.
{"formula": "Sr2MgWO6", "space_group": "I4/m", "property": "point defect", "of": {"defect": "N on O's site", "site": ["O", "4e", 0, 0, 0.259]}, "method": {"name": "HSE06 supercell at one k-point, with the atoms held where r²SCAN left them after a search in PBEsol, and corrected for its size", "program": "VASP 6.6.1, with our DFT code for the band gap and the permittivities, and pydefect 0.10.1 for the correction", "known_error": "Only two deep acceptors' levels were checked, which were 0.06 and 0.13 eV deeper than measured."}, "notes": ["Only the nearest neighbours are listed, so longer bonds may be left out.", "The remaining notes are on the crystal's structure and ground state.", "In a wide-gap oxide of Ti, V, Nb, Ta, Mo or W, the gap in r²SCAN is typically 0 to 15% below the measured edge of absorption, by our tests."], "caution": "Some of these results are doubtful; see the notes after them.", "values": {"host_band_gap_eV": 4.46, "stable_charges": [3, 2, -1], "further_charges_may_be_stable": true, "transition_levels": [{"charges": "+3/+2", "above_valence_band_eV": 0.66, "below_conduction_band_eV": 3.8}, {"charges": "+2/-1", "above_valence_band_eV": 1.61, "below_conduction_band_eV": 2.85}]}, "structure": {"cell": {"a": 5.57, "c": 7.971}, "sites": [["Sr", "4d", 0, 0.5, 0.25], ["Mg", "2a", 0, 0, 0], ["W", "2b", 0, 0, 0.5], ["O", "4e", 0, 0, 0.259], ["O", "8h", 0.2238, 0.2946, 0]], "relaxed_in": "r²SCAN", "starting_structure": "a calculated one from the Materials Project"}, "ground_state": {"method": "r²SCAN", "program": "our DFT code", "energy_above_hull_meV_per_atom": 0, "magnetic_order": "none"}, "notes_on_the_results": {"notes": ["Charges from +3 to −1 were calculated, in a supercell of 60 atoms whose images lie 9.7 Å apart. There, at one mean-value k-point, away from Γ, VASP relaxed 20 defect structures with PBEsol, and then, with r²SCAN, the best at each charge that the defect held. A relaxation stops, often at its first step in the second functional, once it is predicted to gain under 4 meV more in the first or 8 meV in the second, and that gain is counted. One that runs out of steps may have up to 50 meV left. The size correction (after Kumagai and Oba) uses a static permittivity of 19 to 22 by axis. Of two sites it is on the one that is lowest at a charge of −1, by 0.06 eV in PBEsol. Its other charges were started only there, and on another site its levels may differ.", "VASP then ran HSE06 on five of the defect's structures and on the perfect cell, with the atoms held. Those are the states that were stable in r²SCAN or might become so, and the hybrid hasn't tested any other charge. The valence-band top is the perfect cell's highest level, moved by r²SCAN's step from its k-point to the true top, and the gap of 4.5 eV is HSE06's by our DFT code. These values leave out spin–orbit coupling, which narrows the ground state's gap by 0.02 eV.", "As the Fermi level rises through the gap, the defect's charge goes from +3 to +2, then −1. (+3/+2) lies 0.66 eV above the valence-band top and 3.80 eV below the conduction-band bottom. (+2/−1) lies 1.61 eV above the valence-band top and 2.85 eV below the conduction-band bottom. It takes more than one electron at once (negative U), and there the charge +1 lies 0.23 eV higher and 0 lies 0.08 eV higher.", "Counting from the valence-band top, the study from r²SCAN's energies, in the same gap, has (+3/+2) at 0.57 eV; (+2/0) at 1.48 eV; (0/−1) at 1.63 eV.", "At a charge of −1, it has 1 W at 1.80 Å and 1 Mg at 2.08 Å, where O had 1 W at 1.92 Å and 1 Mg at 2.06 Å. At a charge of +2, with one unpaired electron and 58% of the atoms' spin on one N, it has 1 O at 1.36 Å and 1 W at 2.00 Å, where O had 1 W at 1.92 Å and 1 Mg at 2.06 Å (of which 1 Mg is now 3.14 Å away), and lies 1.4 Å off the site. At a charge of +3, it has 1 O at 1.34 Å and 1 W at 1.98 Å, where O had 1 W at 1.92 Å and 1 Mg at 2.06 Å (of which 1 Mg is now 3.38 Å away), and lies 1.6 Å off the site.", "At a charge of +3, HSE06 leaves a force of 0.8 eV/Å, net of any in the perfect cell, on an atom, so that state might gain up to some tenths of an eV by relaxing.", "In the study in r²SCAN, the last hole at a charge of +3 is bound hardly more deeply, if at all, than one that traps itself in the perfect crystal, which gains 0.57 eV with its self-interaction avoided. So it may belong or pass to the host, and that charge may not be stable. In such a compound of W, HSE06's gap may be too wide as well as too narrow, and the levels' depths err with it."]}, "run_times": {"this_property": ["Our DFT code, HSE06 single point with band energies (10 atoms, 4×4×4 k-mesh, bands at 5 k-points): 20 s on 16 vCPUs (AMD EPYC).", "Our DFT code, r²SCAN single point with band energies (10 atoms, 6×6×6 k-mesh, bands at 4 k-points): 6 s on 4 vCPUs (AMD EPYC).", "Our DFT code, r²SCAN DFPT Γ-point phonons, permittivity and Born charges with their ground state (10 atoms, 4×4×4 k-mesh, further k-points of its own for the field's response): 9 s on 16 vCPUs (AMD EPYC).", "pydefect, finite-size charge corrections, 26 runs: 2 to 3 s each on 4 vCPUs, summing to 69 s.", "Its runs, timed or not, include those on the perfect crystal, and the semilocal search for the defect's structures."]}}